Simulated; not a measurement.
{"formula": "InSn2Te4", "space_group": "I-42d", "property": "orbital make-up of the electronic states", "method": {"name": "r²SCAN+rVV10, with Löwdin's projections of the states", "program": "our DFT code", "known_error": "In our tests on 61 crystals, our DFT code and VASP agreed within 0.05 eV on a centre and 1 point on a share nine times in ten, but another choice of orbitals often changes a share by 10 to 60% of itself, and typically moves a centre by 0.1 eV, or by 0.3 for an early metal's d and 0.7 for a metal's p."}, "notes": ["Our DFT code projects the states on free atoms' orbitals, made orthogonal by Löwdin's method, and our own script averages over energy, so counts and shares are approximate.", "A shell's centre is the mean energy of the middle 80% of its filled states, over all its element's atoms, and its marks are the means around their 10% and 90% points. Its count includes its share of the bonds, so a formally empty shell has one too.", "Energies are from the Fermi level, and states are counted down to −17 eV. A shell may have gaps between its marks, so its centre is a mean and needn't be a level. Weight in a distant band can pull a mark far out, and the centre too.", "Densities of states are of both spins, and are converged to about 5%, except beside narrow peaks and in dips. Those at the Fermi level are averaged over about 0.1 eV, so beside a steep edge they take in its tail.", "The rest of the states lies in shells that aren't named, such as most elements' outer s, or in no orbital, as between the atoms.", "These states are calculated without spin–orbit coupling, which would split In 5p, Sn 5p and Te 5p."], "values": {"filled_shells": {"In 5s": {"electrons_per_atom": 1.2, "centre_eV": -5.9, "lower_mark_eV": -10.8, "upper_mark_eV": -3.4}, "In 5p": {"electrons_per_atom": 1.7, "centre_eV": null, "lower_mark_eV": null, "upper_mark_eV": -1.6}, "Sn 5s": {"electrons_per_atom": 1.7, "centre_eV": -6.38, "lower_mark_eV": -10.3, "upper_mark_eV": -0.8}, "Sn 5p": {"electrons_per_atom": 2.1, "centre_eV": null, "lower_mark_eV": null, "upper_mark_eV": -1.5}, "Te 5s": {"electrons_per_atom": 1.8, "centre_eV": -11.13, "lower_mark_eV": -12.1, "upper_mark_eV": -7.1}, "Te 5p": {"electrons_per_atom": 4.3, "centre_eV": -2.54, "lower_mark_eV": -5.7, "upper_mark_eV": -0.8}}, "states_at_the_fermi_level_per_eV_per_atom": 0.29, "mean_states_per_eV_per_atom_in_ranges_from_the_fermi_level": {"−1.5 to 0 eV": 0.54, "−0.3 to 0 eV": 0.35, "0 to 0.3 eV": 0.26, "0 to 1.5 eV": 0.26}, "shares_at_the_fermi_level_percent": {"Te 5p": 62, "Sn 5s": 23, "Sn 5p": 8, "In 5p": 2, "Te 5s": 1, "In 5s": 1, "the rest": 3}, "states_at_the_fermi_level_per_eV_per_atom_of_its_element": {"In 5s": 0.023, "In 5p": 0.035, "Sn 5s": 0.23, "Sn 5p": 0.08, "Te 5s": 0.007, "Te 5p": 0.31}}, "structure": {"cell": {"a": 10.503, "c": 8.579}, "sites": [["In", "4a", 0, 0, 0], ["Sn", "8d", 0.2652, 0.25, 0.125], ["Te", "16e", 0.0383, 0.2519, 0.8799]], "relaxed_in": "r²SCAN+rVV10", "starting_structure": "a calculated one from the Alexandria database"}, "ground_state": {"method": "r²SCAN+rVV10", "program": "our DFT code", "energy_above_hull_meV_per_atom": 56, "magnetic_order": "none"}, "notes_on_the_results": {"notes": ["Part of In 5p lies far down, among the s bands, which pull its lower mark down to −11.6 eV, and can pull its centre too, which comes out at −4.89 eV, so neither is given as a value.", "Part of Sn 5p lies far down, among the s bands, which pull its lower mark down to −11.2 eV, and can pull its centre too, which comes out at −4.12 eV, so neither is given as a value.", "Within 1.5 eV of the Fermi level the density of states, per eV and atom and averaged over about 0.1 eV, is highest (0.89) at the lower end of that range. Within 1.5 eV of the Fermi level it is lowest (0.060) at +0.90 eV."]}, "run_times": {"this_property": ["Our DFT code, r²SCAN+rVV10 single point with density of states (14 atoms, 6×6×6 k-mesh, 10×10×10 k-mesh for the density of states): 1.7 min on 16 vCPUs (AMD EPYC)."]}}